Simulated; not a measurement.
{"formula": "Ti4NiZn3", "space_group": "P4/mmm", "property": "orbital make-up of the electronic states", "method": {"name": "r²SCAN, with Löwdin's projections of the states", "program": "our DFT code", "known_error": "In our tests on 61 crystals, our DFT code and VASP agreed within 0.05 eV on a centre and 1 point on a share nine times in ten, but another choice of orbitals often changes a share by 10 to 60% of itself, and typically moves a centre by 0.1 eV, or by 0.3 for an early metal's d and 0.7 for a metal's p."}, "notes": ["Our DFT code projects the states on free atoms' orbitals, made orthogonal by Löwdin's method, and our own script averages over energy, so counts and shares are approximate.", "A shell's centre is the mean energy of the middle 80% of its filled states, over all its element's atoms, and its marks are the means around their 10% and 90% points. Its count includes its share of the bonds, so a formally empty shell has one too.", "In our tests against measurement (in arXiv:1505.05245 and arXiv:2007.11150), r²SCAN put the d states of Zn and Cd 1.6 to 3.2 eV too high.", "Energies are from the Fermi level, and states are counted down to −12 eV, or −17 for Ti 3d and Zn 3d. A shell may have gaps between its marks, so its centre is a mean and needn't be a level. Weight in a distant band can pull a mark far out, and the centre too.", "Densities of states are of both spins, and are converged to about 5%, except beside narrow peaks and in dips. Those at the Fermi level are averaged over about 0.1 eV, so beside a steep edge they take in its tail.", "The rest of the states lies in shells that aren't named, such as most elements' outer s, or in no orbital, as between the atoms. Most metals' empty p shells aren't projected on, so their neighbours' counts and shares take in part of that weight.", "The remaining notes are on the crystal's structure and ground state.", "r²SCAN can give a metal moments that are too large, or that the real one lacks, and can choose the wrong order."], "structure": {"cell": {"a": 3.066, "c": 12.722}, "sites": [["Ti", "2g", 0, 0, 0.1121], ["Ti", "2g", 0, 0, 0.3696], ["Ni", "1c", 0.5, 0.5, 0], ["Zn", "1d", 0.5, 0.5, 0.5], ["Zn", "2h", 0.5, 0.5, 0.2401]], "relaxed_in": "r²SCAN", "starting_structure": "a calculated one from the Alexandria database"}, "values": {"filled_shells": {"Ti 3d": {"electrons_per_atom": 3.1, "centre_eV": -1.75, "lower_mark_eV": -4.4, "upper_mark_eV": -0.4}, "Ni 3d": {"electrons_per_atom": 8.8, "centre_eV": -2.55, "lower_mark_eV": -3.6, "upper_mark_eV": -1.2}, "Zn 3d": {"electrons_per_atom": 9.9, "centre_eV": -7.47, "lower_mark_eV": -7.7, "upper_mark_eV": -7.2}}, "states_at_the_fermi_level_per_eV_per_atom": 0.4, "mean_states_per_eV_per_atom_in_ranges_from_the_fermi_level": {"−1.5 to 0 eV": 0.77, "−0.3 to 0 eV": 0.41, "0 to 0.3 eV": 0.75, "0 to 1.5 eV": 1.11}, "shares_at_the_fermi_level_percent": {"Ti 3d": 70, "Ni 3d": 16, "Zn 3d": 1, "the rest": 13}, "states_at_the_fermi_level_per_eV_per_atom_of_its_element": {"Ti 3d": 0.56, "Ni 3d": 0.53, "Zn 3d": 0.006}}, "ground_state": {"method": "r²SCAN", "program": "our DFT code", "energy_above_hull_meV_per_atom": 38, "magnetic_order": "antiferromagnetic"}, "notes_on_the_results": {"notes": ["Within 1.5 eV of the Fermi level the density of states, per eV and atom and averaged over about 0.1 eV, is highest (1.71) at the upper end of that range. Within 1.5 eV of the Fermi level it is lowest (0.38) at −0.05 eV."]}, "run_times": {"this_property": ["Our DFT code, r²SCAN single point with density of states (16 atoms, 432 k-points, 1,323-point k-mesh for the density of states, spin-polarised): 55 s on 16 vCPUs (AMD EPYC)."]}}